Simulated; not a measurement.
{"step": "CH3CH2I* → C2H5* + I*", "covered_by": "PhEt*, 2 in the cell, or 1.3 a nm²", "abbreviations": {"PhEt": "ethylbenzene, C8H10"}, "face": "Ru(0001)", "about": "Part of a network of reactions for the thermal atomic layer deposition of Ru on itself. The slab was cut from the crystal at rev-vdW-DF2's lattice (a = 2.711, c = 4.276 Å), and is 6.4 Å thick, with its lowest 50% of atoms held. In rev-vdW-DF2's tests of this slab with Cl, CO and an adatom, a finer k-mesh than the energies' moved an energy of adsorption by up to 0.01 eV (0.5%), a wider cell (where the site was the same) by 0.01 eV (0.6%), and more held layers by 0.07 eV (3.3%), where the percentages are of those energies' mean size.", "method": "Plane-wave PAW DFT in our DFT code. rev-vdW-DF2 made the structures and vibrations, from starts that learned potentials proposed, and r²SCAN+rVV10, optB88-vdW and RPBE are single points on those structures. optB88-vdW is close kin to rev-vdW-DF2, so their agreement shows little. RPBE has no dispersion, so it binds large fragments too weakly, to the slab and to each other. A star marks what is adsorbed. Energies are electronic, with no zero-point energy unless they say so. PET-MAD ran with D3 dispersion. The slab is Ru100, with its lowest 50 atoms held, in a cell of 1.59 nm² by 25 Å, with a dipole correction. Its k-mesh is 2×2 shifted for structures and 3×3 shifted for energies, which are extrapolated from a Gaussian smearing of 0.2 eV. Each energy had a search for lower electronic states. rev-vdW-DF2's also tested for a magnet, and the other methods have spin only where it found one. In a bond or a structure the slab's atoms are marked (s) and the layer's (l), and z is from the slab's highest atom under the layer alone. Atoms count as bonded within 1.22 times the sum of their covalent radii plus 0.1 Å, and hollows of different stacking aren't told apart. Wavenumbers are with the slab held still, so by the reduced mass the stretch of a bond to one of its atoms is too low, by up to about half where that atom is much the lighter. The layer is held still too, so the stretch of a heavy atom's bond to one of its light atoms can be several times too low. The layer's copies are spectators, and whatever the equation names is added to them. Every structure has that same count, which stay whole on the slab but are arranged anew, and its energy is taken against the layer alone, as its own search arranged it, which needn't be the lowest way. What is added can squeeze the spectators into the rest of a small cell, which can cost more than on a wide face at this coverage. Only a metal atom that is added, bare or in a complex, may bond to spectators, and not if one of its ligands is their like. Any other bond to one counts as another species, and so as another step. Whether such a layer would form, or last at a process's temperature, isn't tested here. Each reactant and product is at its lowest found, in a cell of its own with the whole layer.", "the_layer_alone_in_rev-vdW-DF2": {"copies_by_their_bonds": {"C to 1 Ru (×5)": 2}}, "search": "The learned potential PET-MAD began 18 scans and 40 guesses with the bonds half made, tried tops in 112 further arrangements of the spectators, and refined the lowest. DFT tried 3 of its lowest paths, and a lower one may exist. Moves between sites, of the spectators too, are taken to be faster than the step.", "known_errors": ["Against 15 barriers of small molecules on Ru, Rh, Ir and NiAl, derived from measurements (three are those of functionals that match molecular beams, one of them RPBE), the mean absolute error was 0.41 eV (46% of the mean size) in rev-vdW-DF2, 0.50 (55%) in r²SCAN+rVV10, 0.35 (39%) in optB88-vdW and 0.16 (18%) in RPBE. On average rev-vdW-DF2 put the 7 from the gas 0.56 eV (77%) too low, the 5 splittings on the surface 0.29 eV (31%) too low and the 3 recombinations 0.28 eV (22%) too high. In rev-vdW-DF2, 29 differences between them of over 0.2 eV (0.87 on average) were 58% off, and 86% had the right sign. So rev-vdW-DF2 missed our pass mark (0.2 eV and 25%, with differences under 50% off and 85% right in sign). RPBE met it. Trends between faces are barely tested. No measured case had a halogen, a precursor or a large ligand, or was on Mo or a silicide.", "That check is of clean faces. Among spectators only two values were checked, water's binding among O on Ru and CO's barrier to burning among O on Rh (with 0.44 of a layer, against the measured 0.5), and the mean absolute error was 0.18 eV (20% of the mean size) in rev-vdW-DF2, 0.33 (37%) in r²SCAN+rVV10, 0.18 (21%) in optB88-vdW and 0.27 (30%) in RPBE. These are too few for a pass.", "A lower arrangement may exist. A fragment that is no step's reactant has seldom had such a start.", "Of 161 random states and tops on covered faces, a search twice as long from another seed found one lower by over 0.1 eV for 29 (18%), by 1.12 eV at most, and only a higher one for 25. It found one for 1 of the 2 that had none.", "In 14 random cases with no spin in the narrower cells, VASP's r²SCAN+rVV10 gave the saddles' heights over their two ends within 0.008 eV of this program's on average (1.0% of their mean size), and 0.04 eV at worst."], "outcome": "The top is a saddle that was converged on DFT's forces, with a negative curvature along its mode. DFT relaxations from its two sides gave the structures before and after it. Those could stop at 0.05 eV/Å, so either may be a shelf and no true minimum.", "top_above_the_reactants_eV": {"covered": {"rev-vdW-DF2": 0.38, "r²SCAN+rVV10": 0.39, "optB88-vdW": 0.39, "RPBE": 0.44, "range": "0.06 eV, 15% of their mean size (0.01 eV without RPBE)"}, "clean": {"rev-vdW-DF2": 0.1, "r²SCAN+rVV10": 0.13, "optB88-vdW": 0.11, "RPBE": 0.16}}, "top_above_the_free_molecule_eV": {"covered": {"rev-vdW-DF2": -0.85, "r²SCAN+rVV10": -1.02, "optB88-vdW": -0.85, "RPBE": 0.36, "range": "1.38 eV, 179% of their mean size (0.17 eV without RPBE)", "signs": "differ, but only by RPBE's"}, "clean": {"rev-vdW-DF2": -1.33, "r²SCAN+rVV10": -1.51, "optB88-vdW": -1.28, "RPBE": -0.28}}, "top_above_the_products_eV": {"covered": {"rev-vdW-DF2": 1.85, "r²SCAN+rVV10": 2.08, "optB88-vdW": 1.75, "RPBE": 1.68, "range": "0.40 eV, 22% of their mean size (0.33 eV without RPBE)"}, "clean": {"rev-vdW-DF2": 1.74, "r²SCAN+rVV10": 1.97, "optB88-vdW": 1.63, "RPBE": 1.49}}, "reaction_energy_eV": {"covered": {"rev-vdW-DF2": -1.48, "r²SCAN+rVV10": -1.69, "optB88-vdW": -1.36, "RPBE": -1.24, "range": "0.45 eV, 31% of their mean size (0.33 eV without RPBE)", "signs": "agree"}, "clean": {"rev-vdW-DF2": -1.63, "r²SCAN+rVV10": -1.84, "optB88-vdW": -1.51, "RPBE": -1.32}}, "rise_of_the_top_from_the_clean_face_eV": {"rev-vdW-DF2": 0.47, "r²SCAN+rVV10": 0.49, "optB88-vdW": 0.43, "RPBE": 0.64, "range": "0.21 eV, 41% of their mean size (0.06 eV without RPBE)", "signs": "agree"}, "rates": {"about": "By transition-state theory, at kT/h over the highest in free energy of the top and the two sides, with no tunnelling, diffusion or count of equivalent paths. Where two fragments meet, a constant is per site, and is to be multiplied by both coverages. The adsorbate's atoms vibrate harmonically on a rigid slab, with imaginary modes and those under 50 cm⁻¹ raised to that, which understates the entropy of what is loosely bound. They leave out the layer's own vibrations and the entropy of its arrangements.", "°C": [200, 300, 400], "forward": {"rev-vdW-DF2_zero_point_change_to_the_top_eV": -0.1, "rev-vdW-DF2_prefactor_over_the_top_at_300_°C_per_s": "1.1e+13", "log10_rate_constant_per_s": {"rev-vdW-DF2": [10.0, 10.6, 11.0], "r²SCAN+rVV10": [9.9, 10.5, 10.9], "optB88-vdW": [9.9, 10.5, 10.9], "RPBE": [9.3, 10.0, 10.5], "range": [0.7, 0.6, 0.5], "range_without_RPBE": [0.1, 0.1, 0.1]}}, "backward": {"rev-vdW-DF2_zero_point_change_to_the_top_eV": -0.03, "rev-vdW-DF2_prefactor_over_the_top_at_300_°C_per_s": "5.6e+13", "log10_rate_constant_per_s": {"rev-vdW-DF2": [-5.8, -2.3, 0.1], "r²SCAN+rVV10": [-8.2, -4.3, -1.6], "optB88-vdW": [-4.7, -1.4, 0.9], "RPBE": [-4.0, -0.8, 1.4], "range": [4.2, 3.5, 3.0], "range_without_RPBE": [3.5, 2.9, 2.5]}}, "from_the_gas": {"about": "Of an ideal gas that is trapped at every collision, and then either leaves or takes this step, on 15 sites a nm². It assumes a free way to where the path begins, which may be a ready hole in the layer, so the real chance may be orders of magnitude lower.", "collisions_per_site_and_s_at_10_Pa": [6500.0, 5900.0, 5400.0], "log10_chance_per_collision_if_the_way_in_is_free": {"rev-vdW-DF2": [0.0, 0.0, 0.0], "r²SCAN+rVV10": [0.0, 0.0, 0.0], "optB88-vdW": [0.0, 0.0, 0.0], "RPBE": [-6.6, -5.9, -5.3], "range": [6.6, 5.9, 5.3], "range_without_RPBE": [0.0, 0.0, 0.0]}}}, "in_rev-vdW-DF2": {"apart": {"CH3CH2I*": "I to 2 Ru", "C2H5*": "C to 3 Ru; H to 1 Ru (×2)", "I*": "I to 3 Ru"}, "along_the_path": {"before": {"eV_against_the_top_on_the_structures_mesh": -0.38, "parting_C5–I8_Å": 2.3, "bonded": "I to 3 Ru"}, "top": {"eV_against_the_top_on_the_structures_mesh": 0.0, "parting_C5–I8_Å": 2.72, "bonded": "I to 3 Ru"}, "after": {"eV_against_the_top_on_the_structures_mesh": -1.88, "parting_C5–I8_Å": 4.14, "bonded": "C to 2 Ru; H to 1 Ru; I to 3 Ru"}}, "at_the_top": {"bonds_to_the_slab_Å": {"I8–Ru(s)": [2.65, 2.65, 2.92]}, "own_bonds_Å": {"C1–H2": 1.1, "C1–H3": 1.11, "C1–H4": 1.11, "C1–C5": 1.49, "C5–H6": 1.12, "C5–H7": 1.09}, "bader_charge_e": -0.18, "bader_charges_e": {"C1": 0.02, "H2": -0.01, "H3": 0.0, "H4": 0.01, "C5": -0.16, "H6": -0.01, "H7": 0.01, "I8": -0.05}, "work_function_eV": {"the_layer_alone": 3.92, "with_it": 3.69}, "wavenumbers_cm-1": "301i 36 55 79 87 97 136 174 186 453 772 817 962 1038 1131 1333 1358 1398 1405 2674 2821 2878 2980 3042", "to_the_nearest_spectators_Å": ["H7–H(l) 2.96", "I8–H(l) 3.78"], "structure_Å": "C1 0.00 0.00 3.37; H2 -0.65 -0.19 4.23; H3 0.80 0.70 3.68; H4 -0.60 0.55 2.61; C5 0.56 -1.26 2.80; H6 1.35 -1.13 2.02; H7 0.86 -2.06 3.49; I8 -1.66 -2.69 2.15; Ru(s) -3.34 -3.67 -0.03; Ru(s) -0.59 -3.69 -0.07; Ru(s) -1.99 -1.28 -0.07; H(l) 2.79 -4.00 2.38; H(l) -1.52 -6.45 2.55"}}, "notes": ["Some of the clean face's values are from a cell of another width."], "doubts": ["The barrier to getting through the layer from the gas has no estimate here, and may be what limits this step."], "run_times": ["a search for a fragment's layers with the learned potential PET-MAD (208 atoms): 3,954 s on 16 vCPUs (AMD EPYC).", "anneals by molecular dynamics, and relaxations with a learned potential, and not DFT (136 atoms): 114 s on one shared H100.", "relaxations with a learned potential, and not DFT (136 atoms): 2 s on one shared H100.", "rev-vdW-DF2 relaxation of a slab in our DFT code, 4 runs (136 atoms): 252 to 344 s each on 16 vCPUs (AMD EPYC).", "rev-vdW-DF2 single point on a slab in our DFT code, with a search for lower electronic states, 2 runs (136 atoms): 80 to 973 s each on 16 vCPUs (AMD EPYC).", "a search for a fragment's poses with the learned potential PET-MAD (108 atoms): 499 s on 16 vCPUs (AMD EPYC).", "a search for a step's saddles with the learned potential PET-MAD, 2 runs (108 to 144 atoms): 1,886 to 2,575 s each on 16 vCPUs (AMD EPYC, Intel Xeon).", "a search for a fragment's poses among spectators with the learned potential PET-MAD (144 atoms): 628 s on 16 vCPUs (Intel Xeon).", "rev-vdW-DF2 search for a saddle and its ends in our DFT code, with the learned potential PET-MAD choosing the steps (144 atoms): 2,405 s on 16 vCPUs (Intel Xeon).", "r²SCAN+rVV10 single point on a slab in our DFT code, with a search for lower electronic states, 2 runs (136 to 144 atoms): 437 to 1,103 s each on 16 vCPUs (AMD EPYC, Intel Xeon).", "optB88-vdW single point on a slab in our DFT code, with a search for lower electronic states, 2 runs (136 to 144 atoms): 120 to 187 s each on 16 vCPUs (AMD EPYC, Intel Xeon).", "RPBE single point on a slab in our DFT code, with a search for lower electronic states, 2 runs (136 to 144 atoms): 106 to 109 s each on 16 vCPUs (AMD EPYC).", "a run of our DFT code that needed more memory (144 atoms): 393 s on 16 vCPUs (AMD EPYC).", "rev-vdW-DF2 single point on a slab in our DFT code, with a search for lower electronic states (144 atoms): 572 s on 32 vCPUs (AMD EPYC).", "rev-vdW-DF2 force constants of an adsorbate by finite differences in our DFT code, 2 runs (144 atoms): 1,241 to 1,590 s each on 16 vCPUs (Intel Xeon)."]}